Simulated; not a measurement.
{"formula": "Na4CdZnSi4O12", "space_group": "C2", "property": "refractive index and optical absorption", "method": {"name": "r²SCAN by independent particles, moved to HSE06's gap, without excitons, local fields, phonons or spin–orbit coupling", "program": "dft", "known_error": "In our tests on 54 crystals with direct gaps over 1.2 eV, it missed the refractive index measured below the gap by 3% on average, while Abbe numbers were about a quarter too high, and absorption near the edge was often only half the measured."}, "notes": ["The remaining notes are on the crystal's structure and ground state.", "The gap in r²SCAN is typically 20 to 30% too narrow, by our tests."], "values": {"refractive_index_at_long_wavelengths": 1.57, "electronic_permittivity": 2.47, "refractive_index_at_589_nm": 1.58, "birefringence_at_long_wavelengths": 0.006, "birefringence_at_589_nm": 0.006, "abbe_number": 57, "onset_of_direct_absorption_at_1_per_μm_eV": 5.53, "onset_above_band_gap_eV": 0.28, "onset_of_direct_absorption_at_10_per_μm_eV": 6.5, "direct_absorption_at_589_nm_per_μm": 0, "efficiency_of_an_ideal_solar_cell_0.5_μm_thick_by_direct_absorption_percent": 0.0}, "structure": {"cell": {"a": 7.101, "b": 7.519, "c": 11.408, "beta": 107.4}, "sites": [["Na", "4c", 0.1496, 0, 0.3537], ["Na", "4c", 0.1865, 0.7342, 0.8355], ["Cd", "2a", 0, 0.9658, 0], ["Zn", "2b", 0, 0.7149, 0.5], ["Si", "4c", 0.1296, 0.4409, 0.3346], ["Si", "4c", 0.2072, 0.2, 0.8268], ["O", "4c", 0.0199, 0.2721, 0.2457], ["O", "4c", 0.0308, 0.5837, 0.6522], ["O", "4c", 0.1287, 0.8447, 0.1781], ["O", "4c", 0.2254, 0.0224, 0.7435], ["O", "4c", 0.2184, 0.144, 0.964], ["O", "4c", 0.2342, 0.8622, 0.538]], "relaxed_in": "r²SCAN", "starting_structure": "a calculated one from the Materials Project"}, "ground_state": {"method": "r²SCAN", "program": "dft", "energy_above_hull_meV_per_atom": 15, "magnetic_order": "none"}, "notes_on_the_results": {"notes": ["Every transition is moved up by 1.19 eV, which makes the least direct gap 5.40 eV, as in HSE06. The band gap in HSE06 is 5.24 eV, and without phonons nothing is absorbed between the two.", "The transition across r²SCAN's least direct gap, at Γ, is weak: its Kane energy 2|p|²/m is 0.36 eV, as a mean over polarisations. The first transition at that point whose mean Kane energy is 1 eV or more lies 0.58 eV higher.", "Some polarisation reaches 1 per μm at 5.45 eV, and at 5.96 eV all of them do, a spread of 0.51 eV. The first polarisation lies along a and the last nearly perpendicular to the ab plane, 86° apart.", "Up to 12 eV, the mean ε₂, smoothed by 0.1 eV, has a peak of 0.99 at 7.5 eV.", "The onsets share the error of HSE06's gap. In our tests on crystals other than halides to which it gave 4 to 6 eV, HSE06 missed 14 measured band gaps by 0.4 eV on average, nearly always too narrow, and 28 edges of absorption by as much, either way."]}, "run_times": {"this_property": ["HSE06 single point with band energies (22 atoms, 30 k-points, bands at 4 k-points): 22 s on 16 vCPUs (AMD EPYC).", "r²SCAN single point with independent-particle optics (22 atoms, 60 k-points, 142 bands, k·p interpolation between the k-points): 58 s on 4 vCPUs (AMD EPYC).", "r²SCAN single point with independent-particle optics (22 atoms, 60 k-points, 1 k-point for the optics, 38 empty bands): 29 s on 4 vCPUs (AMD EPYC).", "Together these used 12 vCPU-minutes."]}}